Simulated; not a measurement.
{"material": "amorphous Fe₆₄Ni₁₈B₁₀P₈", "nominal_atomic_percent": {"B": 10.0, "Fe": 64.0, "Ni": 18.0, "P": 8.0}, "how_its_cells_were_made": "The learned potential PET-OMat-S 1.0 cooled 4 melts of about 100 atoms (starting temperature 2500 to 2700 K) at 68 to 74 K/ps, with its pressure corrected to DFT's, to 45% of their starting temperature, and then to 300 K in a few ps. VASP, in r²SCAN at one k-point, with collinear spin from a ferromagnetic start, then relaxed each glass's atoms and volume at 0 K. So fast a quench leaves more disorder than a real glass has, and the composition may really crystallise or unmix.", "cell": "Number 1 of 4. One cell's values scatter about the glass's.", "atoms_in_the_cell": {"B": 10, "Fe": 64, "Ni": 18, "P": 8}, "structure": {"method": "A learned potential's quench, relaxed in r²SCAN by VASP.", "cubic_cell_side_angstrom": 10.356, "positions_angstrom": {"B": [[3.57, 3.3, 9.44], [6.42, 5.86, 0.05], [6.27, 6.74, 3.16], [0.2, 9.37, 2.75], [9.87, 8.64, 6.84], [6.5, 6.68, 4.98], [7.37, 0.31, 7.39], [0.79, 5.31, 4.55], [9.11, 3.43, 9.8], [9.35, 8.53, 9.77]], "Fe": [[3.23, 2.63, 2.81], [2.4, 1.78, 0.27], [6.02, 8.67, 4.33], [3.98, 8.52, 2.73], [8.2, 7.09, 3.87], [1.52, 7.98, 6.23], [5.08, 4.54, 2.03], [9.29, 8.27, 1.56], [0.94, 5.92, 8.26], [1.2, 4.9, 2.56], [5.52, 9.18, 0.41], [7.06, 3.96, 9.79], [8.67, 0.74, 5.78], [5.33, 4.87, 6.22], [4.62, 6.26, 4.21], [9.24, 4.89, 3.85], [2.62, 4.31, 5.03], [4.3, 9.3, 8.22], [0.71, 4.41, 6.43], [1.88, 9.27, 4.2], [4.21, 0.24, 4.14], [7.44, 5.67, 1.8], [2.01, 2.37, 6.63], [5.6, 10.11, 6.41], [10.0, 6.59, 5.92], [5.06, 7.25, 9.32], [2.99, 0.01, 6.45], [3.86, 8.4, 5.43], [2.31, 6.72, 4.18], [1.53, 0.63, 8.6], [2.16, 1.39, 4.52], [3.72, 1.65, 8.23], [8.05, 2.12, 8.29], [3.22, 4.49, 7.68], [0.48, 7.15, 10.27], [6.84, 5.96, 8.35], [9.19, 10.17, 8.28], [1.48, 3.29, 8.79], [6.89, 8.83, 8.35], [5.15, 6.87, 1.34], [7.98, 9.93, 0.16], [8.81, 3.32, 5.76], [8.39, 2.18, 3.57], [1.72, 8.0, 1.87], [0.87, 2.37, 2.06], [0.43, 3.09, 4.36], [2.89, 4.07, 0.92], [0.85, 8.68, 8.46], [9.05, 7.24, 8.15], [0.49, 9.81, 0.31], [5.39, 3.22, 8.12], [5.51, 7.32, 6.78], [7.78, 8.31, 6.15], [4.25, 2.32, 5.85], [8.33, 9.66, 3.44], [0.62, 0.13, 6.33], [6.17, 0.83, 9.05], [0.61, 4.52, 0.17], [9.16, 3.63, 1.65], [6.61, 1.98, 6.21], [2.9, 7.38, 8.1], [0.17, 7.19, 3.52], [2.08, 0.16, 2.21], [2.71, 6.2, 10.24]], "Ni": [[7.79, 1.92, 0.39], [6.93, 8.34, 2.06], [7.5, 7.55, 10.23], [5.7, 2.26, 3.37], [5.05, 2.49, 0.29], [6.73, 0.44, 2.04], [4.74, 4.9, 9.84], [6.75, 4.76, 4.04], [9.87, 8.89, 4.92], [0.03, 0.68, 3.92], [9.42, 0.69, 1.76], [4.38, 0.61, 1.78], [8.84, 5.55, 10.1], [2.89, 8.74, 10.25], [10.19, 2.1, 7.44], [10.18, 1.8, 10.0], [7.82, 5.74, 6.08], [9.29, 4.44, 8.05]], "P": [[6.63, 0.57, 4.39], [3.32, 6.24, 6.2], [4.67, 3.92, 4.22], [6.93, 3.26, 1.89], [4.0, 0.32, 10.02], [7.26, 4.0, 7.25], [3.2, 6.04, 2.23], [9.68, 5.97, 1.73]]}}, "density": {"method": "The volume that VASP's r²SCAN gave after the learned potential's quench.", "known_error": "Against 31 measured amorphous metals it was 3% high on average, and its root-mean-square error in a change was 9%.", "g_per_cm3": 7.46}}